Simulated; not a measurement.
{"formula": "K2Mn(SeO3)2", "space_group": "R-3m", "property": "electric field gradients and quadrupole couplings", "method": {"name": "r²SCAN+U (U = 1.7 eV on Mn)", "program": "dft", "known_error": "In our tests on 74 crystals, none a known magnet or with a U, 83 quadrupole couplings lay typically 10% from the measured ones, but small ones can be far off, and in four salts with nearly degenerate d orbitals Fe's Mössbauer splittings were mostly 1.6 to 3 times too large."}, "notes": ["The gradients are for atoms at rest. Vzz is the tensor's principal value of largest size. A coupling is the size of eQVzz/h, for the isotope's tabulated quadrupole moment Q (Stone, IAEA, INDC(NDS)-0833, 2021).", "The gradients are those of the magnetic state, whose order, uneven filling of the orbitals or slight distortion can give a site a gradient or an asymmetry that the structure's symmetry forbids. Where it makes a site's atoms differ, the largest is given. An NQR line leaves out the hyperfine field of that order, which would split it.", "The remaining notes are on the crystal's structure and ground state.", "In our tests on oxides of divalent Mn or Ni, the gap in r²SCAN with a U was mostly too narrow, by up to 1.8 eV.", "r²SCAN+U can choose the wrong magnetic order, or give one to a crystal that really has none."], "structure": {"cell": {"a": 5.619, "c": 18.651}, "sites": [["K", "6c", 0, 0, 0.1951], ["Mn", "3a", 0, 0, 0], ["Se", "6c", 0, 0, 0.3721], ["O", "18h", 0.1588, 0.8412, 0.59]], "relaxed_in": "r²SCAN+U (U = 1.7 eV on Mn)", "starting_structure": "a measured one from the Crystallography Open Database"}, "values": {"sites": {"K": {"Vzz_1e21_V_per_m2": -0.84, "asymmetry": 0.0, "isotope": "39K", "quadrupole_coupling_size_MHz": 1.23, "highest_NQR_line_MHz": 0.615}, "Mn": {"Vzz_1e21_V_per_m2": -1.02, "asymmetry": 0.01, "Vzz_axis": "along c", "isotope": "55Mn", "quadrupole_coupling_size_MHz": 8.12, "highest_NQR_line_MHz": 2.44}, "Se": {"Vzz_1e21_V_per_m2": -34.3, "asymmetry": 0.0}, "O": {"Vzz_1e21_V_per_m2": 13.4, "asymmetry": 0.06, "isotope": "17O", "quadrupole_coupling_size_MHz": 8.29, "highest_NQR_line_MHz": 2.48}}}, "ground_state": {"method": "r²SCAN+U", "program": "dft", "energy_above_hull_meV_per_atom": 0, "magnetic_order": "antiferromagnetic"}, "notes_on_the_results": {"notes": ["By Löwdin's projections, Mn's d orbitals hold 5.21 electrons, and dxy + dx²−y² − (dxz + dyz)/2 − dz² is +0.02, with z along the axis of Vzz. These counts move charge from anions to cations, so they compare only between sites with like neighbours, and to about 0.03 electron. A positive imbalance makes Vzz more positive, but uneven p orbitals, which aren't counted, often outweigh it."]}, "run_times": {"this_property": ["r²SCAN+U single point with electric field gradients (22 atoms, 144 k-points, spin-polarised): 39 s on 16 vCPUs (AMD EPYC).", "r²SCAN+U single point (22 atoms, 144 k-points, spin-polarised): 50 s on 16 vCPUs (AMD EPYC).", "Together these used 24 vCPU-minutes."]}}